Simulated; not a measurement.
{"material": "amorphous GeSe₂", "nominal_atomic_percent": {"Ge": 33.33, "Se": 66.67}, "how_its_cells_were_made": "A learned potential (a NEP) cooled 6 melts of about 99 atoms (starting temperature 1200 K) at 0.7 K/ps, under 0.3 GPa, and another, PET-MAD, annealed them. VASP, in r²SCAN+rVV10 without spin, then relaxed each glass's atoms and volume at 0 K. The melts were cooled under a load, which was chosen to bring six trial glasses near their measured densities. So fast a quench leaves more disorder than a real glass has, and the composition may really crystallise or unmix.", "cell": "Number 4 of 6. One cell's values scatter about the glass's.", "atoms_in_the_cell": {"Ge": 33, "Se": 66}, "structure": {"method": "A learned potential's quench, last relaxed in r²SCAN+rVV10 by our DFT code.", "cubic_cell_side_angstrom": 14.452, "positions_angstrom": {"Ge": [[7.12, 10.01, 5.05], [12.18, 13.9, 6.42], [9.13, 4.84, 10.1], [2.85, 11.48, 2.88], [14.16, 8.93, 10.38], [3.72, 0.76, 9.83], [6.14, 14.13, 11.34], [7.91, 13.87, 0.2], [9.07, 8.19, 13.95], [9.12, 11.72, 7.22], [14.02, 13.12, 3.3], [7.04, 6.52, 8.6], [11.33, 3.38, 4.12], [6.44, 6.28, 1.21], [5.86, 12.34, 2.78], [11.25, 0.98, 1.55], [6.71, 6.96, 5.01], [2.92, 4.87, 1.09], [11.1, 3.7, 7.3], [10.74, 12.47, 9.65], [6.91, 10.69, 12.3], [3.6, 0.98, 3.41], [9.43, 5.78, 13.88], [13.75, 1.45, 13.37], [0.64, 7.13, 8.08], [12.73, 8.59, 13.79], [12.76, 13.81, 11.46], [12.45, 6.09, 1.85], [3.83, 8.11, 9.29], [14.12, 9.66, 2.37], [3.36, 1.72, 6.59], [5.6, 7.47, 12.46], [3.49, 4.19, 4.22]], "Se": [[6.81, 11.55, 6.82], [6.11, 8.67, 8.81], [5.26, 1.63, 5.22], [6.64, 5.27, 3.35], [12.65, 4.84, 8.63], [7.39, 8.45, 1.17], [13.81, 9.15, 8.05], [10.73, 11.34, 5.51], [9.93, 10.34, 9.0], [9.45, 13.85, 8.17], [12.15, 9.22, 11.6], [1.56, 1.95, 13.96], [12.99, 7.83, 3.39], [14.16, 5.33, 6.87], [10.57, 13.5, 4.58], [6.19, 5.38, 6.71], [10.11, 4.89, 5.49], [0.02, 13.21, 5.56], [13.3, 4.22, 3.08], [1.8, 2.2, 4.8], [10.16, 5.52, 1.7], [11.78, 2.48, 14.25], [6.79, 5.02, 10.43], [2.49, 2.78, 10.0], [6.04, 1.21, 9.55], [1.62, 9.65, 3.74], [7.25, 12.22, 10.54], [8.51, 8.97, 11.79], [10.84, 9.39, 0.55], [2.87, 7.18, 7.29], [4.26, 12.44, 4.58], [1.45, 10.34, 11.23], [7.39, 0.95, 12.92], [7.63, 11.53, 14.4], [7.35, 4.66, 14.18], [9.69, 2.78, 8.97], [13.13, 12.55, 9.49], [9.42, 6.66, 8.59], [1.77, 5.63, 2.94], [13.41, 0.81, 2.48], [5.18, 8.73, 4.6], [13.35, 1.62, 11.03], [12.53, 11.39, 2.7], [10.48, 13.25, 11.83], [3.81, 13.77, 11.73], [4.77, 9.81, 12.43], [9.73, 1.97, 3.06], [8.68, 8.26, 5.41], [4.53, 11.09, 1.26], [13.88, 13.52, 13.53], [0.28, 9.63, 0.07], [4.33, 3.17, 1.96], [1.47, 13.07, 1.85], [12.4, 2.17, 5.95], [10.2, 13.46, 0.78], [1.98, 4.2, 13.46], [3.67, 3.54, 8.13], [7.94, 11.36, 3.3], [0.41, 6.66, 10.4], [2.83, 14.22, 7.83], [4.25, 6.84, 0.44], [2.78, 10.28, 9.33], [10.56, 4.8, 12.02], [3.73, 6.59, 11.06], [13.21, 6.26, 14.07], [6.45, 0.06, 2.0]]}}, "density": {"method": "The volume that VASP's r²SCAN+rVV10 gave after the learned potential's quench.", "known_error": "It was about 4% under the measured density in 32 chalcogenide glasses and films.", "g_per_cm3": 4.19}, "thermal_conductivity": {"method": "Calculated by the harmonic theory of Allen and Feldman, in r²SCAN+rVV10 without spin, by our plane-wave PAW DFT code. That relaxed the cell's atoms again at its volume, to 0.003 eV/Å, and found its force constants by perturbation theory, at 300 eV and Γ. They were interpolated to 4×4×4 wavevectors, with the long-ranged forces of the Born charges. A mode's diffusivity sums its couplings to the others by the heat flux, and we gave that sum's delta function a Gaussian's standard deviation of 0.41 meV, which is four spacings of the lower half of the modes. The modes have Bose–Einstein statistics, and the structure is frozen at every temperature. Anharmonicity, the long free paths of sound waves, any electrons' heat and a film's interfaces are left out.", "known_error": "It usually reads low, and it failed its check on changes. For about 35 chalcogenide glasses and films at room temperature, it gave a median of about 0.75 of the measured value, and 0.6 to 1.15 for eight in ten. Most bulk selenides read about 0.7, as did Ge₂Sb₂Te₅, the best-measured film, while one laboratory's films and two Te-rich glasses mostly read high. It followed the changes among bulk Ge–Ga–Se glasses, but among like tellurides it did worse than assuming none. Other temperatures are unchecked, and many such glasses soften or crystallise below 600 K.", "at_300_k_w_per_m_k": 0.158, "along_x_y_and_z_at_300_k_w_per_m_k": [0.162, 0.131, 0.182], "by_temperature_w_per_m_k": {"100 K": 0.136, "150 K": 0.148, "200 K": 0.153, "250 K": 0.156, "300 K": 0.158, "400 K": 0.16, "500 K": 0.161, "600 K": 0.161}}, "dielectric_response": {"method": "Perturbation theory in r²SCAN+rVV10 by our DFT code, on one shifted k-point, with the ions' part from the harmonic modes at Γ. One soft mode can dominate that part in a cell.", "known_error": "These weren't checked against measurements, and defect levels in a quenched cell's gap can inflate them. In 99 chalcogenide cells the electronic constant was a median 6% above that of a method in VASP, and the static one 9%.", "electronic_dielectric_constant": 6.11, "static_dielectric_constant": 8.71, "mean_born_charges_e": {"Ge": 2.36, "Se": -1.18}}, "run_times": ["r²SCAN+rVV10 relaxation, perturbation theory with a field and Allen–Feldman sums in our DFT code (99 atoms): 950 s on 16 vCPUs (AMD EPYC)."]}